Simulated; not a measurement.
{"formula": "RbAgNdCl5", "space_group": "C2/c", "property": "effective masses", "method": {"name": "r²SCAN+rVV10 without spin–orbit coupling or phonons, as the bare bands' conductivity masses, averaged over each edge's carriers at 300 K", "program": "Our DFT code and BoltzTraP2 26.3.1"}, "notes": ["A carrier's mass is the harmonic mean over directions.", "The distance to the next band is the least at one k-point, among the states within 0.1 eV of the edge.", "A density-of-states mass gives the effective density of states at 300 K, and can lie under the conductivity mass where a band isn't parabolic.", "Real 4f levels, which are left out, can lie within the gap, and then take the place of a band edge.", "The remaining notes are on the crystal's structure and ground state.", "Nd is calculated as trivalent, with its 4f electrons held in the core, so their moment and levels are left out. Its PAW file is pslibrary's, regenerated with an added f projector that was set by agreement with VASP.", "r²SCAN+rVV10 puts Cu's and Ag's filled d levels too high, so such a compound's gap is typically 1 to 2 eV too narrow, and can close."], "caution": "Some of these results are doubtful; see the notes after them.", "structure": {"cell": {"a": 8.579, "b": 12.284, "c": 9.908, "beta": 107.3}, "sites": [["Rb", "4e", 0, 0.3624, 0.25], ["Ag", "4e", 0, 0.6694, 0.25], ["Nd", "4a", 0, 0, 0], ["Cl", "4e", 0, 0.0957, 0.25], ["Cl", "8f", 0.1224, 0.1956, 0.61], ["Cl", "8f", 0.1845, 0.4335, 0.9641]], "relaxed_in": "r²SCAN+rVV10", "starting_structure": "a calculated one from the Alexandria database"}, "values": {"electron_mass_mₑ": 0.85, "electron_masses_by_direction_mₑ": {"at 13° from the normal to the ab plane": 0.6, "along b": 0.96, "at 13° from a": 1.2}, "electron_density_of_states_mass_mₑ": 0.8, "effective_density_of_conduction_states_at_300_K_per_cm3": 1.8e+19, "conduction_bottom_at": "Γ", "distance_to_the_next_conduction_band_eV": 0.22, "hole_mass_mₑ": 3.9, "hole_masses_by_direction_mₑ": {"at 2° from the normal to the bc plane": 3.1, "along b": 3.7, "at 2° from c": 5.5}, "hole_density_of_states_mass_mₑ": 3.0, "effective_density_of_valence_states_at_300_K_per_cm3": 1.3e+20, "valence_top_at": "Γ", "distance_to_the_next_valence_band_eV": 0.05}, "ground_state": {"method": "r²SCAN+rVV10", "program": "our DFT code", "energy_above_hull_meV_per_atom": 93, "magnetic_order_without_4f_moments": "none"}, "notes_on_the_results": {"on_the_method": {"known_error": "We have no test on bands as narrow as its holes', whose masses depend strongly on the functional, and whose real carriers often hop as small polarons."}}, "run_times": {"this_property": ["Our DFT code, r²SCAN+rVV10 single point with band energies, 5 runs (16 atoms, 18 k-points): from 8 s (bands at 39 k-points) to 38 s (bands at 320 k-points) on 16 vCPUs, summing to 1.8 min.", "BoltzTraP2, band interpolation and Boltzmann transport (16 atoms, 8 bands, 410 irreducible k-points): 5 s on 4 vCPUs (AMD EPYC).", "Together these used 29 vCPU-minutes."]}}